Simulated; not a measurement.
{"material": "amorphous SiO₂/largely crystalline HfO₂ with an oxide layer of 50% Ce and 50% Yb, at 3.6×10¹⁴ cations/cm²", "family": "thinner and thicker dipole layers between amorphous silica and largely crystalline hafnia", "design": {"dopant": "Ce", "codopant": "Yb", "share": 50, "cations": 4}, "added_cations_1e14_per_cm2": {"Ce": 1.81, "Yb": 1.81}, "method": "Learned potentials made this structure. NEP89 quenched the two films, and PET-MAD relaxed them, and then, with every mass set to 25 u, melted the middle of the stack at 5000 K, held it at 3200 K for 4.5 ps, cooled it to 1400 K in 9 ps and then to 100 K, and relaxed it. r²SCAN in VASP at 420 eV (PAW, Γ point, dipole correction) then relaxed it for up to 12 steps, towards 0.12 eV/Å. Atoms tagged 0 stayed where the potentials put them, and those tagged 2 moved as one body. A threshold shift is the vacuum step of a blank, which is the same stack with a layer of HfO₂, less this stack's. The learned potential is poor for open 4f shells, so it melted Lu in place of Yb, and only the DFT relaxation tells the two apart. There Yb is trivalent, with its 4f electrons held in the core, so their levels are left out of the gap. Our DFT code has no PAW file of Eu, Gd or Yb with 4f in the core, so VASP calculated these cells. The undoped ones are our DFT code's. The blank's layer has as many cations as this one. What HSE06 adds to the blank is taken from a blank with eight. No cell was tested for whether bonds still join the silica to the hafnia.", "check_against_measurements": "At this dose the method failed its check. With La, Al and Y, mean shifts from the blank were 0.165 V off, where predicting no shift gives 0.166, though the three came out in the measured order. From the stack with no layer, which wasn't the check's zero, they were 0.05 V off. The measured values were interpolated or scaled from other doses, and the other elements and quantities are unchecked at this one. No measured shift was compared for Ce. No measured shift was compared for Yb.", "limits": "There is no silicon channel, gate metal or fixed charge, and the layer was put at the interface by hand. The potentials have no explicit long-range electrostatics. PET-MAD's energies favour large dipoles more than r²SCAN's do, so it probably exaggerates differences between layers. The slab's free faces can set its gap. The melt's height is fixed by an assumed volume for each oxide, which the added thickness mostly repeats.", "note": "This is one small glass. Its step scatters from glass to glass by 0.6 to 1.2 V, depending on the layer, so only the mean of many is a prediction. A state's shares are of its weight inside VASP's PAW spheres, and another division would give other shares.", "zero_of_the_shifts": "The blank only adds HfO₂ to HfO₂, which should shift nothing, yet its vacuum step lies 0.21 ± 0.05 V from that of the stack with no layer, for an unknown cause. So the zero of these shifts is unsure by about that much, and those from the blank were mostly more negative than the measured ones.", "threshold_shift_of_all_cells_V": {"mean": -0.228, "standard_error": 0.074, "cells": 122, "mean_from_the_stack_with_no_layer": -0.015}, "left_out_of_the_mean_because": "the gap was under 0.2 eV", "r2SCAN": {"vacuum_step_hafnia_less_silica_eV": -2.233, "slab_gap_eV": 0.077, "highest_filled_state_shares": {"O": 0.84, "Si": 0.02, "Hf": 0.0, "Yb": 0.0, "Ce": 0.14}, "lowest_empty_state_shares": {"O": 0.05, "Si": 0.0, "Hf": 0.0, "Yb": 0.0, "Ce": 0.95}, "threshold_shift_V": 0.637, "largest_force_left_eV_per_angstrom": 0.351, "dopants": {"Ce": {"effective_coordination_number": 4.69, "oxygen_bond_angstrom": 2.216, "share_of_its_oxygens_on_Si": 0.91, "share_of_its_oxygens_on_Hf": 0.18}, "Yb": {"effective_coordination_number": 5.62, "oxygen_bond_angstrom": 2.216, "share_of_its_oxygens_on_Si": 0.42, "share_of_its_oxygens_on_Hf": 0.75}}, "Si_O_Si_bridges": 40, "oxygens_on_one_Si": 16, "O_O_bonds": 0}, "structure_from_the_learned_potentials": {"cell_angstrom": [10.5, 10.5, 28.0], "elements": "O O Si O O O O O O Si Si O Si Si Si O O O Si O O O Si O O O Si Si O O Si O O O Si O Si O O Si O O O O O Si O Si O Si Si O O Si Si Si O O O O O Si O O O O Si Si O O O O Hf O O Hf Hf O O Hf O O O Hf O O O O O O O O O Hf O O O Hf Hf O O Hf O Hf O O Hf O Hf O Hf O O O Hf O Hf Hf O O O O O Hf Hf O Hf Hf Hf Hf O O O O O O Hf O O O O Hf O O O O O Yb O Ce Yb O Ce O O", "tags": "01111011100000101111101111100001011011100010001001100011011011101101010121122121111122211211222211222111122221212111122222112112111111221122222211111111111", "positions_angstrom": [[4.499, 5.243, 8.13], [1.92, 2.554, 9.819], [2.239, 4.88, 13.001], [1.609, 8.211, 11.238], [2.179, 3.492, 12.211], [5.368, 9.921, 7.96], [6.404, 9.902, 12.632], [10.021, 2.292, 11.874], [0.287, 9.262, 9.354], [0.792, 3.009, 8.781], [7.914, 2.068, 6.506], [8.447, 5.785, 8.64], [2.76, 0.124, 5.766], [0.438, 2.083, 5.996], [9.277, 6.109, 10.023], [2.792, 8.955, 5.353], [2.944, 6.156, 10.072], [0.383, 6.259, 9.775], [1.588, 6.645, 10.772], [7.586, 2.733, 11.237], [8.04, 9.314, 8.985], [0.823, 3.657, 5.611], [7.332, 1.297, 15.644], [5.964, 0.985, 9.964], [9.028, 7.59, 10.755], [6.339, 5.333, 13.485], [0.108, 5.294, 15.157], [3.788, 9.513, 8.154], [1.086, 4.467, 8.062], [6.609, 2.054, 5.501], [2.963, 7.455, 6.183], [5.364, 5.798, 10.882], [4.731, 3.863, 5.876], [3.761, 5.378, 13.064], [4.274, 5.268, 9.76], [4.02, 1.155, 5.348], [3.02, 2.773, 10.996], [1.49, 4.722, 14.475], [6.41, 1.525, 14.405], [8.201, 5.135, 7.183], [9.337, 1.757, 5.753], [6.716, 5.608, 6.614], [9.976, 6.642, 14.533], [8.079, 3.522, 7.21], [2.84, 0.066, 7.385], [6.01, 0.874, 8.376], [9.341, 10.098, 11.346], [5.057, 2.26, 6.034], [9.622, 5.495, 6.412], [9.055, 3.254, 10.916], [5.209, 5.977, 12.53], [3.342, 8.028, 7.66], [1.396, 0.926, 5.306], [5.08, 5.308, 6.601], [1.632, 9.529, 10.248], [6.133, 8.616, 13.54], [7.493, 1.018, 7.697], [3.892, 1.642, 11.718], [7.627, 7.849, 13.695], [1.676, 6.366, 6.2], [4.081, 3.749, 10.254], [10.439, 0.744, 11.866], [9.821, 3.057, 9.485], [4.261, 6.503, 5.803], [3.127, 9.611, 9.656], [5.156, 7.579, 12.773], [0.707, 5.04, 6.55], [9.221, 9.104, 9.929], [0.707, 1.94, 7.578], [9.062, 4.899, 11.11], [5.08, 1.998, 7.647], [8.906, 1.63, 15.517], [9.084, 4.631, 21.155], [5.676, 10.154, 18.969], [0.106, 0.256, 13.397], [3.832, 2.044, 22.261], [7.332, 2.045, 22.263], [0.372, 7.865, 17.093], [5.581, 5.993, 22.636], [2.149, 9.053, 17.263], [0.122, 10.39, 17.338], [3.939, 10.262, 17.114], [9.093, 7.366, 18.816], [9.117, 8.854, 17.339], [0.328, 8.768, 20.879], [9.085, 3.189, 22.685], [3.832, 8.767, 20.876], [1.315, 5.96, 12.228], [9.068, 2.116, 18.618], [3.836, 6.045, 20.677], [1.795, 9.929, 15.496], [9.248, 4.378, 15.165], [7.326, 8.766, 20.878], [9.077, 9.88, 21.162], [7.33, 6.047, 20.677], [9.078, 0.745, 22.635], [2.097, 10.256, 18.988], [0.428, 6.387, 18.557], [5.58, 9.883, 21.165], [7.336, 3.517, 20.869], [2.081, 3.186, 22.679], [0.468, 1.286, 18.679], [3.988, 2.493, 16.983], [5.508, 3.726, 17.467], [9.124, 4.795, 18.756], [0.332, 6.048, 20.676], [5.585, 4.633, 21.154], [5.581, 0.748, 22.642], [0.329, 7.29, 22.265], [3.728, 7.782, 16.951], [3.83, 7.291, 22.265], [5.624, 2.256, 18.923], [9.076, 8.435, 22.69], [3.993, 5.062, 17.06], [9.062, 3.503, 17.092], [2.042, 4.979, 18.97], [7.366, 6.309, 18.491], [0.33, 2.044, 22.259], [2.08, 5.991, 22.632], [3.834, 3.515, 20.867], [2.08, 0.744, 22.632], [0.328, 0.796, 20.676], [7.522, 7.634, 16.784], [7.264, 0.993, 18.633], [7.327, 7.291, 22.266], [8.748, 10.021, 19.005], [0.205, 0.576, 15.398], [2.08, 9.878, 21.16], [5.468, 8.914, 17.026], [3.83, 6.423, 18.539], [2.105, 7.504, 18.854], [2.173, 2.286, 18.802], [5.652, 7.448, 18.552], [9.431, 9.428, 15.276], [3.838, 0.796, 20.678], [2.08, 8.434, 22.688], [3.896, 1.118, 18.561], [7.205, 4.974, 16.874], [7.328, 0.797, 20.679], [0.332, 3.516, 20.865], [5.577, 8.438, 22.694], [2.084, 4.63, 21.154], [9.081, 5.993, 22.634], [5.583, 3.191, 22.68], [0.456, 2.458, 16.781], [7.124, 2.472, 16.881], [5.63, 8.815, 15.056], [7.67, 6.014, 14.918], [5.654, 4.95, 19.057], [9.639, 8.518, 13.33], [2.239, 3.746, 17.212], [7.158, 10.493, 16.727], [6.023, 1.409, 12.002], [0.474, 5.21, 16.77], [1.322, 0.367, 11.121]]}, "structure_after_r2SCAN": {"cell_angstrom": [10.5, 10.5, 28.0], "elements": "O O Si O O O O O O Si Si O Si Si Si O O O Si O O O Si O O O Si Si O O Si O O O Si O Si O O Si O O O O O Si O Si O Si Si O O Si Si Si O O O O O Si O O O O Si Si O O O O Hf O O Hf Hf O O Hf O O O Hf O O O O O O O O O Hf O O O Hf Hf O O Hf O Hf O O Hf O Hf O Hf O O O Hf O Hf Hf O O O O O Hf Hf O Hf Hf Hf Hf O O O O O O Hf O O O O Hf O O O O O Yb O Ce Yb O Ce O O", "tags": "01111011100000101111101111100001011011100010001001100011011011101101010121122121111122211211222211222111122221212111122222112112111111221122222211111111111", "positions_angstrom": [[4.499, 5.243, 8.13], [1.916, 2.571, 9.816], [2.275, 4.877, 12.922], [1.551, 8.217, 11.222], [2.228, 3.437, 12.236], [5.368, 9.921, 7.96], [6.586, 9.926, 12.555], [9.988, 2.29, 11.827], [0.35, 9.236, 9.24], [0.792, 3.009, 8.781], [7.914, 2.068, 6.506], [8.447, 5.785, 8.64], [2.76, 0.124, 5.766], [0.438, 2.083, 5.996], [9.293, 6.126, 9.983], [2.792, 8.955, 5.353], [2.965, 6.199, 10.046], [0.388, 6.296, 9.703], [1.59, 6.652, 10.711], [7.562, 2.837, 11.19], [8.14, 9.164, 8.741], [0.823, 3.657, 5.611], [7.375, 1.265, 15.454], [6.025, 0.964, 9.956], [9.053, 7.633, 10.688], [6.325, 5.343, 13.386], [0.112, 5.247, 14.999], [3.788, 9.513, 8.154], [1.086, 4.467, 8.062], [6.609, 2.054, 5.501], [2.963, 7.455, 6.183], [5.409, 5.81, 10.797], [4.731, 3.863, 5.876], [3.769, 5.443, 12.959], [4.28, 5.28, 9.735], [4.02, 1.155, 5.348], [3.03, 2.752, 10.972], [1.552, 4.728, 14.409], [6.359, 1.569, 14.301], [8.201, 5.135, 7.183], [9.337, 1.757, 5.753], [6.716, 5.608, 6.614], [9.996, 6.6, 14.379], [8.079, 3.522, 7.21], [2.84, 0.066, 7.385], [6.01, 0.874, 8.376], [9.316, 10.133, 11.131], [5.057, 2.26, 6.034], [9.622, 5.495, 6.412], [9.048, 3.3, 10.886], [5.224, 6.016, 12.423], [3.342, 8.028, 7.66], [1.396, 0.926, 5.306], [5.08, 5.308, 6.601], [1.644, 9.519, 10.199], [6.221, 8.612, 13.378], [7.493, 1.018, 7.697], [3.888, 1.578, 11.622], [7.686, 7.788, 13.504], [1.676, 6.366, 6.2], [4.071, 3.779, 10.284], [10.401, 0.745, 11.722], [9.815, 3.085, 9.464], [4.261, 6.503, 5.803], [3.154, 9.584, 9.662], [5.197, 7.628, 12.606], [0.707, 5.04, 6.55], [9.277, 9.093, 9.77], [0.707, 1.94, 7.578], [9.118, 4.944, 11.108], [5.08, 1.998, 7.647], [8.942, 1.551, 15.243], [9.14, 4.58, 20.891], [5.736, 10.104, 18.725], [0.061, 0.168, 13.222], [3.888, 1.993, 21.997], [7.388, 1.994, 21.999], [0.454, 7.801, 16.864], [5.637, 5.942, 22.372], [2.216, 9.003, 17.007], [0.164, 10.318, 17.118], [3.992, 10.202, 16.887], [9.166, 7.291, 18.574], [9.193, 8.774, 17.114], [0.384, 8.716, 20.615], [9.141, 3.138, 22.421], [3.888, 8.716, 20.612], [1.308, 5.908, 12.134], [9.148, 2.044, 18.368], [3.892, 5.994, 20.413], [1.835, 9.892, 15.265], [9.278, 4.302, 14.956], [7.382, 8.715, 20.614], [9.133, 9.828, 20.898], [7.386, 5.996, 20.413], [9.134, 0.694, 22.371], [2.149, 10.212, 18.733], [0.514, 6.358, 18.341], [5.636, 9.832, 20.902], [7.392, 3.466, 20.605], [2.137, 3.135, 22.415], [0.55, 1.228, 18.432], [4.055, 2.433, 16.745], [5.57, 3.662, 17.235], [9.125, 4.721, 18.581], [0.388, 5.996, 20.412], [5.641, 4.582, 20.89], [5.637, 0.697, 22.378], [0.385, 7.239, 22.002], [3.79, 7.73, 16.723], [3.886, 7.24, 22.001], [5.684, 2.197, 18.673], [9.132, 8.384, 22.426], [4.062, 5.003, 16.823], [9.124, 3.471, 16.913], [2.108, 4.935, 18.71], [7.426, 6.251, 18.268], [0.386, 1.993, 21.995], [2.136, 5.94, 22.368], [3.89, 3.464, 20.603], [2.136, 0.693, 22.368], [0.384, 0.745, 20.412], [7.592, 7.564, 16.572], [7.336, 0.943, 18.398], [7.383, 7.24, 22.002], [8.791, 9.953, 18.757], [0.238, 0.524, 15.209], [2.136, 9.827, 20.896], [5.52, 8.862, 16.839], [3.892, 6.365, 18.29], [2.18, 7.461, 18.619], [2.241, 2.241, 18.54], [5.71, 7.382, 18.322], [9.479, 9.35, 15.084], [3.894, 0.745, 20.414], [2.136, 8.383, 22.424], [3.956, 1.07, 18.312], [7.272, 4.913, 16.671], [7.384, 0.746, 20.415], [0.388, 3.465, 20.601], [5.633, 8.387, 22.43], [2.14, 4.579, 20.89], [9.137, 5.942, 22.37], [5.639, 3.14, 22.416], [0.513, 2.379, 16.536], [7.219, 2.43, 16.693], [5.707, 8.781, 14.889], [7.722, 5.978, 14.757], [5.704, 4.892, 18.814], [9.686, 8.469, 13.123], [2.306, 3.69, 16.942], [7.204, 10.455, 16.512], [6.032, 1.45, 11.972], [0.414, 5.116, 16.624], [1.302, 0.383, 11.01]]}, "run_times": ["melt and quench of 2 cells with the learned potential PET-MAD, 64 runs (155 atoms): 1,972 to 4,486 s each on 4 vCPUs (AMD EPYC, Intel Xeon).", "r²SCAN relaxation in VASP, 128 runs (155 atoms): 1,279 to 12,850 s each on 16 vCPUs (AMD EPYC, Intel Xeon).", "HSE06 single point in VASP, 4 runs (155 atoms): 1,274 to 2,523 s each on 16 vCPUs (AMD EPYC, Intel Xeon)."]}